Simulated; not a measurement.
{"formula": "Sc4Ru3Pt", "space_group": "R-3m", "property": "plasma frequency and Fermi velocity", "method": {"name": "r²SCAN", "program": "The DFT code and BoltzTraP2 26.3.1", "known_error": "In our tests on 28 metals, its plasma frequencies missed the measured ones by 13% in the median and were mostly too high, most of all in the magnets Fe and FeSn, at 1.7 and 2.6 times the measured."}, "notes": ["BoltzTraP2 interpolated the bands from 2891 irreducible k-points. The sums over the Fermi surface are at 300 K, without spin–orbit coupling. The plasma frequency is Drude's, unscreened. All electrons are taken to have one mean free path λ, which isn't calculated. Correlations that make electrons heavier are left out."], "values": {"plasma_frequency_eV": 6.15, "rms_fermi_velocity_1e5_m_per_s": 7.14, "resistivity_times_mean_free_path_1e-16_ohm_m2": 9.76, "lowest_plasma_frequency_eV": 6.06, "highest_plasma_frequency_eV": 6.19, "resistivity_times_mean_free_path_along_best_axis_1e-16_ohm_m2": 9.65, "resistivity_times_mean_free_path_along_worst_axis_1e-16_ohm_m2": 9.98}, "structure": {"cell": {"a": 4.541, "c": 22.181}, "sites": [["Sc", "6c", 0, 0, 0.1228], ["Sc", "6c", 0, 0, 0.3728], ["Ru", "3a", 0, 0, 0], ["Ru", "6c", 0, 0, 0.249], ["Pt", "3b", 0, 0, 0.5]], "relaxed_in": "r²SCAN", "starting_structure": "a calculated one from the Alexandria database"}, "ground_state": {"method": "r²SCAN", "program": "dft", "energy_above_hull_meV_per_atom": 0, "magnetic_order": "none"}, "notes_on_the_results": {"notes": ["The plasma frequency is 6.19 eV in the ab plane and 6.06 along c, with a root mean square of 6.15. On their own k-mesh, these sums have 0.47 states per eV and atom at the Fermi level.", "The resistivity times λ is 9.65 × 10⁻¹⁶ Ω m² in the ab plane and 9.98 along c, with a harmonic mean of 9.76."]}, "run_times": {"this_property": ["r²SCAN single point with band energies, 2 runs (8 atoms, 392 k-points): 20 s (bands at 58 k-points) and 31 s (bands at 169 k-points) on 4 vCPUs (AMD EPYC).", "r²SCAN single point with band energies, 8 runs (8 atoms, 392 k-points): from 7 s (bands at 320 k-points) to 26 s (bands at 1,445 k-points) on 16 vCPUs (AMD EPYC), summing to 2.2 min.", "BoltzTraP2, band interpolation and Boltzmann transport, 5 runs (8 atoms, 4 bands): from 10 s (58 irreducible k-points) to 53 s (2,891 irreducible k-points) on 4 vCPUs (AMD EPYC), summing to 1.7 min.", "Together these used 46 vCPU-minutes."]}}